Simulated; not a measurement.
{"formula": "Pt3ZnAl2", "space_group": "P4/mmm", "property": "relaxed structure and formation energy", "method": {"name": "r²SCAN", "program": "our DFT code", "known_error": "On alloys and other crystals with few anions or none in our tests, it missed measured formation enthalpies by 0.05 eV per atom and volumes by 1.5% on average. Its competing phases and elements may have used any of our builds. Put on one zero, their energies agreed within 0.13 meV per atom in nine of ten, but about one magnetic run in fifty ended in another state."}, "notes": ["A learned potential took the relaxation's first steps, and DFT finished it. No distortion of lower symmetry was looked for, except any that an order of spins or orbitals brings, so the crystal may be unstable against one.", "The values with spin–orbit coupling rest on a further run, with no atom moved. All the others leave it out. In our tests on six compounds, our DFT code and VASP differed by 0.01 eV per atom on average in the coupling's effect on the formation energy.", "The hull is built from a list of measured and predicted phases of these elements, in the same method. Most of those were relaxed by a learned potential and then loosely by DFT, which in a few left the potential's cell as it was.", "In our tests the cohesive energies of 22 transition metals missed by 0.4 eV per atom on average, and a compound carries its elements' errors in proportion.", "The states at the Fermi level are averaged over about 0.1 eV.", "A label such as Pt1 counts that element's sites, in the structure's order.", "The formation energy is relative to fcc Pt, hcp Zn and fcc Al.", "Our list of phases has no other structure of this formula, so none was compared."], "structure": {"cell": {"a": 2.852, "c": 10.553}, "sites": [["Pt", "1a", 0, 0, 0], ["Pt", "2g", 0, 0, 0.3249], ["Zn", "1d", 0.5, 0.5, 0.5], ["Al", "2h", 0.5, 0.5, 0.1677]], "relaxed_in": "r²SCAN", "before_relaxation": {"source": "a calculated one from the Alexandria database", "space_group": "P4/mmm", "cell": {"a": 2.893, "c": 10.534}, "sites": [["Pt", "1a", 0, 0, 0], ["Pt", "2g", 0, 0, 0.3227], ["Zn", "1d", 0.5, 0.5, 0.5], ["Al", "2h", 0.5, 0.5, 0.1662]]}}, "values": {"formation_energy_eV_per_atom": -0.894, "energy_above_hull_meV_per_atom": 61, "cohesive_energy_eV_per_atom": 5.18, "band_gap_eV": 0.0, "states_at_fermi_level_per_eV_per_atom": 0.36, "unenhanced_sommerfeld_coefficient_mJ_per_K2_per_mol_of_atoms": 0.85, "density_g_per_cm3": 13.63, "volume_Å3_per_atom": 14.31, "magnetic_order": "none", "formation_energy_with_spin_orbit_eV_per_atom": -0.861, "band_gap_with_spin_orbit_eV": 0.0, "states_at_fermi_level_with_spin_orbit_per_eV_per_atom": 0.36, "dimensions_of_bonding": 3, "is_polar": false, "nearest_neighbours_Å": {"Pt–Al": 2.61, "Pt–Zn": 2.74}, "neighbours": {"Pt1": "8 Al at 2.68 Å and 4 Pt at 2.85 Å [cuboctahedron]", "Pt2": "4 Al at 2.61 Å, 4 Zn at 2.74 Å and 4 Pt at 2.85 Å [cuboctahedron]", "Zn": "8 Pt at 2.74 Å and 4 Zn at 2.85 Å [cuboctahedron]", "Al": "8 Pt (4 at 2.61 and 4 at 2.68 Å) and 4 Al at 2.85 Å [cuboctahedron]"}, "shortest_distances_of_other_pairs_Å": {"Zn–Al": 3.51}, "lowest_mixture_of_other_formulas": [{"formula": "PtAl", "space_group": "P2_13", "share_of_atoms": 0.6, "formation_energy_eV_per_atom": -1.11, "structure_is_from": "the Materials Project"}, {"formula": "Pt6Zn5Al", "space_group": "Immm", "share_of_atoms": 0.4, "formation_energy_eV_per_atom": -0.721, "structure_is_from": "Alexandria"}], "energy_above_that_mixture_meV_per_atom": 61}, "notes_on_the_results": {"notes": ["No lower state came from starting with parallel spins."]}, "run_times": {"relaxation_and_ground_state": ["The learned potential PET-MAD, first guess at the structure, which DFT may not use (6 atoms): 13 s on 4 vCPUs (AMD EPYC).", "Our DFT code, r²SCAN single point, 5 runs (6 atoms): from 7 s (128 k-points, spin-polarised) to 14 s (972 k-points) on 4 vCPUs (AMD EPYC), summing to 57 s.", "Our DFT code, r²SCAN relaxation (6 atoms, 486 k-points, 8 steps): 18 s on 4 vCPUs (AMD EPYC).", "Our DFT code, r²SCAN relaxation (6 atoms, 972 k-points, 6 steps): 8 s on 16 vCPUs (AMD EPYC).", "Our DFT code, r²SCAN single point with band energies (6 atoms, 512 k-points, bands at 241 k-points): 16 s on 4 vCPUs (AMD EPYC).", "Our DFT code, r²SCAN single point with density of states (6 atoms, 200 k-points, 1,600-point k-mesh for the density of states): 17 s on 4 vCPUs (AMD EPYC).", "Our DFT code, r²SCAN+SOC single point with density of states (6 atoms, 200 k-points, 1,600-point k-mesh for the density of states): 11 s on 16 vCPUs (AMD EPYC).", "Together these used 13 vCPU-minutes."]}}